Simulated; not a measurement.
{"formula": "KAs", "space_group": "P2_12_12_1", "property": "dielectric response", "method": {"name": "r²SCAN perturbation theory for the field, and r²SCAN+rVV10 finite displacements for the vibrations, at 0 K", "program": "dft", "known_error": "In our tests against measurements, in r²SCAN, electronic permittivities of main-group and closed-shell compounds were typically 4% too high (65 crystals), and static ones under 20 were 4% off (85, mostly measured at room temperature)."}, "notes": ["In our tests on crystals that have gaps under 1.5 eV and no Pb or Bi, the electronic permittivity was up to 40% off.", "The indices and the reflectance, at normal incidence, hold well below the gap and above the vibrations, and the polarisability is by Clausius and Mossotti's relation. A single permittivity is a mean over directions, and the single index and the reflectance follow from the mean electronic permittivity. The principal indices are listed lowest first, and the birefringence is their spread.", "Tensors have x along a and y in the plane of a and b, and a Born tensor is that of the atom at its site's listed position, with a row for each direction of the field. An element's sites are numbered in the structure's order.", "The listed frequencies are harmonic, at Γ and transverse, with each degenerate set given once. Stability away from Γ wasn't calculated.", "The static permittivity is for a cell that keeps its shape, so it leaves out any part from a piezoelectric strain."], "caution": "Some of these results are doubtful; see the notes after them.", "structure": {"cell": {"a": 6.398, "b": 6.62, "c": 11.515}, "sites": [["K", "4a", 0.0962, 0.1072, 0.4172], ["K", "4a", 0.1714, 0.343, 0.7838], ["As", "4a", 0.0914, 0.5633, 0.5315], ["As", "4a", 0.1726, 0.1777, 0.1142]], "relaxed_in": "r²SCAN+rVV10", "starting_structure": "a measured one from the Crystallography Open Database"}, "values": {"static_permittivity": 9.99, "electronic_permittivity": 6.52, "ionic_permittivity": 3.47, "refractive_index": 2.55, "principal_refractive_indices": [2.277, 2.293, 3.021], "birefringence": 0.744, "reflectance_below_the_gap": 0.191, "electronic_polarisability_Å3_per_formula_unit": 9.43, "static_permittivity_tensor": [[12.4, 0, 0], [0, 9.42, 0], [0, 0, 8.2]], "electronic_permittivity_tensor": [[9.13, 0, 0], [0, 5.26, 0], [0, 0, 5.19]], "born_charges_e": [{"site": "K1", "mean": 1.08, "tensor": [[1.05, -0.01, 0.08], [-0.07, 1.26, -0.14], [-0.1, -0.12, 0.93]]}, {"site": "K2", "mean": 1.13, "tensor": [[1.17, 0.06, 0.07], [-0.06, 0.93, -0.19], [-0.11, -0.14, 1.28]]}, {"site": "As1", "mean": -1.08, "tensor": [[-1.03, 0.09, 0.18], [0.28, -1.46, 0.2], [0.68, 0.25, -0.76]]}, {"site": "As2", "mean": -1.12, "tensor": [[-1.19, 0.18, 0.06], [0.52, -0.74, 0.12], [0.23, 0.15, -1.44]]}], "infrared_active_frequencies_cm-1": [30, 57, 62, 74, 80, 81, 92, 95, 99, 104, 107, 110, 112, 114, 116, 122, 126, 128, 135, 138, 141, 143, 149, 152, 152, 162, 162, 197, 206, 209, 212, 216, 216], "permittivity_that_each_adds": [0.07, 0.7, 0.06, 0.44, 0.05, 0.04, 0.25, 0.04, 0.0, 0.09, 0.08, 0.0, 0.05, 0.04, 0.29, 0.0, 0.07, 0.2, 0.43, 0.0, 0.05, 0.06, 0.14, 0.01, 0.0, 0.24, 0.03, 0.0, 0.0, 0.03, 0.0, 0.01, 0.01], "other_optical_frequencies_cm-1": [42, 48, 72, 84, 96, 107, 122, 137, 149, 160, 199, 206], "highest_polar_longitudinal_frequency_cm-1": 217}, "ground_state": {"method": "r²SCAN+rVV10", "program": "dft", "energy_above_hull_meV_per_atom": 0, "magnetic_order": "none"}, "notes_on_the_results": {"notes": ["The least direct gap is only 1.00 eV in r²SCAN+rVV10, whose gaps are usually too narrow, so the electronic permittivity and the figures that grow with it may be too large. In our tests r²SCAN's ε∞ was 7% above measurement in GaAs, but 29% in Cu₂O, whose band edge has d states.", "Of the 3.47 that the ions add to the mean permittivity, 0.70 comes from the vibration at 57 cm⁻¹ (kinetic energy 71% K and 29% As), 0.44 from that at 74 cm⁻¹ (71% K and 29% As) and 0.43 from that at 135 cm⁻¹ (56% As and 44% K). The polar vibrations' mean frequency, weighted by what each adds and taken over inverse squares, is 85 cm⁻¹. That leaves out those under 57 cm⁻¹, which together add only 0.07.", "The lowest optical vibration's kinetic energy is 71% As and 29% K, and the highest one's 97% As.", "The remaining notes are on the crystal's structure and ground state.", "At its size, the gap in r²SCAN+rVV10 is typically 20 to 40% too narrow, by our tests, and can be under half the real one."]}, "run_times": {"this_property": ["r²SCAN+rVV10 finite-difference Γ-point phonons with their ground state (16 atoms, 48 k-points): 2.5 min on 16 vCPUs (AMD EPYC).", "r²SCAN DFPT permittivity and Born charges with their ground state (16 atoms, 48 k-points, 224-point k-mesh for the density and further k-points of its own for the field's response): 1.9 min on 16 vCPUs (AMD EPYC).", "Together these used 71 vCPU-minutes."]}}